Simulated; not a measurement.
{"formula": "BaTm2CoO5", "space_group": "Pnma", "property": "refractive index and optical absorption", "method": {"name": "r²SCAN+U by independent particles, moved to HSE06's gap, without excitons, local fields, phonons or spin–orbit coupling", "program": "our DFT code", "known_error": "We have no test on magnets or with 4f electrons held in the core, and in our tests on 54 other crystals with direct gaps over 1.2 eV, it missed the refractive index measured below the gap by 3% on average."}, "notes": ["In a magnet one shift for all transitions is crude, and those within an ion's own shell, which colour many such crystals, are missing. The 4f electrons of Tm are held in the core, so every transition from or to them is missing, and the real crystal can absorb light below these onsets.", "The onsets share the error of HSE06's gap. In our tests on 44 magnetic insulators of 3d metals, HSE06 missed the measured gap, mostly an edge of absorption, by 0.7 eV on average, and was usually too wide.", "The remaining notes are on the crystal's structure and ground state.", "Tm is calculated as trivalent, with its 4f electrons held in the core, so their moment and levels are left out. Its PAW file is pslibrary's, regenerated with an added f projector that was set by agreement with VASP.", "Tm's empty 4f level may really lie below the conduction band, and narrow the gap.", "In our tests on oxides, the gap in r²SCAN with a U missed measured ones by 0.5 eV on average, and was about as often too wide as too narrow.", "r²SCAN+U can choose the wrong magnetic order, or give one to a crystal that really has none."], "caution": "Some of these results are doubtful; see the notes after them.", "structure": {"cell": {"a": 12.129, "b": 5.65, "c": 6.971}, "sites": [["Ba", "4c", 0.0997, 0.25, 0.0794], ["Tm", "4c", 0.2084, 0.25, 0.6215], ["Tm", "4c", 0.4257, 0.25, 0.9021], ["Co", "4c", 0.3467, 0.25, 0.307], ["O", "4c", 0.3968, 0.25, 0.5797], ["O", "8d", 0.0655, 0.5013, 0.6651], ["O", "8d", 0.2246, 0.5003, 0.3639]], "relaxed_in": "r²SCAN+U (U = 2.3 eV on Co)", "starting_structure": "a calculated one from the Materials Project"}, "values": {"refractive_index_at_long_wavelengths": 2.01, "electronic_permittivity": 4.04, "refractive_index_at_589_nm": 2.05, "refractive_index_at_589_nm_by_polarisation": {"along a": 2.07, "along b": 2.03, "along c": 2.05}, "birefringence_at_long_wavelengths": 0.033, "birefringence_at_589_nm": 0.038, "abbe_number": 37, "onset_of_direct_absorption_at_1_per_μm_eV": 4.03, "onset_above_band_gap_eV": 0.13, "onset_of_direct_absorption_at_10_per_μm_eV": 5.3, "direct_absorption_at_589_nm_per_μm": 0, "efficiency_of_an_ideal_solar_cell_0.5_μm_thick_by_direct_absorption_percent": 0.0}, "ground_state": {"method": "r²SCAN+U", "program": "our DFT code", "energy_above_hull_meV_per_atom": 0, "magnetic_order_without_4f_moments": "antiferromagnetic"}, "notes_on_the_results": {"notes": ["Every transition is moved up by 0.97 eV, which makes the least direct gap 3.91 eV, as in HSE06. That is also its band gap, to within 0.02 eV.", "The transition across r²SCAN+U's least direct gap is forbidden or nearly so: its Kane energy 2|p|²/m is under 0.01 eV. The first transition at that point whose mean Kane energy is 1 eV or more lies 1.71 eV higher.", "Some polarisation reaches 1 per μm at 3.98 eV, and at 4.19 eV all of them do, a spread of 0.20 eV. By axis, it is first reached at 3.98 eV along a, 4.08 eV along b and 4.18 eV along c.", "Up to 11 eV, the mean ε₂, smoothed by 0.1 eV, has peaks of 0.41 at 4.3 eV and 5.5 at 9.2 eV.", "The order of its spins splits polarisations that the given structure makes alike, so the spread of the onsets is unsure, and the birefringence may owe something to that order.", "The remaining notes are on the crystal's structure and ground state.", "Learned potentials relaxed some other structures of this formula and put them higher, and DFT didn't calculate them, so one may still be lower."]}, "run_times": {"this_property": ["Our DFT code, HSE06 single point with band energies (72 atoms, 4 k-points, bands at 5 k-points, spin-polarised): 37 min on 32 vCPUs (AMD EPYC).", "Our DFT code, r²SCAN+U single point with independent-particle optics (72 atoms, 48 k-points, 24-point k-mesh for the optics, 683 bands, k·p interpolation between the k-points, spin-polarised): 9.1 min on 16 vCPUs (AMD EPYC).", "Our DFT code, r²SCAN+U single point with independent-particle optics (72 atoms, 48 k-points, 1 k-point for the optics, 270 empty bands, spin-polarised): 10 min on 16 vCPUs (AMD EPYC).", "Together these used 25 vCPU-hours."]}}